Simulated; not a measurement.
{"formula": "KBe4P3", "space_group": "P4/mmm", "property": "electric field gradients and quadrupole couplings", "method": {"name": "r²SCAN", "program": "dft", "known_error": "In our tests on 74 crystals, 83 quadrupole couplings of various elements lay typically 10% from the measured ones, and within 25% four times in five, though small ones can be far off."}, "notes": ["The gradients are for atoms at rest. Vzz is the tensor's principal value of largest size. A coupling is the size of eQVzz/h, for the isotope's tabulated quadrupole moment Q (Stone, IAEA, INDC(NDS)-0833, 2021). A site's number counts its element's sites in the structure's order."], "structure": {"cell": {"a": 3.633, "c": 9.52}, "sites": [["K", "1a", 0, 0, 0], ["Be", "4i", 0, 0.5, 0.3522], ["P", "1b", 0, 0, 0.5], ["P", "2h", 0.5, 0.5, 0.2306]], "relaxed_in": "r²SCAN", "starting_structure": "a calculated one, made by putting other elements into a structure from the Materials Project or the Crystallography Open Database and relaxing it with the learned potential PET-OMat"}, "values": {"sites": {"K": {"Vzz_1e21_V_per_m2": -1.11, "asymmetry": 0.0, "Vzz_axis": "along c", "isotope": "39K", "quadrupole_coupling_size_MHz": 1.62, "highest_NQR_line_MHz": 0.81}, "Be": {"Vzz_1e21_V_per_m2": -0.46, "asymmetry": 0.56, "isotope": "9Be", "quadrupole_coupling_size_MHz": 0.584, "highest_NQR_line_MHz": 0.307}, "P1": {"Vzz_1e21_V_per_m2": 0.25, "asymmetry": 0.0}, "P2": {"Vzz_1e21_V_per_m2": -1.13, "asymmetry": 0.0}}}, "ground_state": {"method": "r²SCAN", "program": "dft", "energy_above_hull_meV_per_atom": 0, "magnetic_order": "none"}, "notes_on_the_results": {"notes": ["The remaining notes are on the crystal's structure and ground state.", "At its size, the gap in r²SCAN is typically 20 to 40% too narrow, by our tests, and can be under half the real one."]}, "run_times": {"this_property": ["r²SCAN single point with electric field gradients (8 atoms, 300 k-points): 6 s on 4 vCPUs (Intel Xeon)."]}}